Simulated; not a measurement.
{"formula": "RhCu2", "space_group": "P-3m1", "property": "surface energy and work function", "of": {"face": "(0 0 0 1)", "termination": "Cu, with Rh at 2.14 Å beneath it as cut"}, "method": {"name": "r²SCAN on a slab", "program": "dft", "known_error": "In our r²SCAN tests on four faces of Fe and Ni, work functions were 0.25 to 1.0 eV too low, and Fe's mean surface energy matched measurement; other magnets' are untested."}, "notes": ["The slab was started in the crystal's magnetic order, and no other was tried at the face.", "The surface stress is rough: in our test on one face of a metal, it went from 0.8 to 1.9 N/m with the mesh and the thickness.", "The cut breaks 50.6 Cu–Cu (2.51 Å) bonds per nm², for the two new faces together.", "The slab is bare and stoichiometric. A learned potential (PET-OMat) chose its cut and starting positions, from which r²SCAN relaxed it. A reconstruction may have been missed, and no other thickness was tried."], "caution": "The crystal's structure or ground state is in some doubt; see the notes after the results.", "structure": {"cell": {"a": 2.617, "c": 6.279}, "sites": [["Rh", "1a", 0, 0, 0], ["Cu", "2d", "1/3", "2/3", 0.3408]], "relaxed_in": "r²SCAN", "starting_structure": "a calculated one from the Alexandria database", "slab": {"atoms": 6, "thickness_A": 12.6, "surface_cell": {"a": 2.62, "b": 2.62, "gamma": 120.0}}}, "values": {"surface_energy_J_per_m2": 1.85, "work_function_eV": 5.01, "tensile_surface_stress_averaged_over_directions_N_per_m": 1.5, "outer_atoms_move_out_from_slab_middle_A": {"Cu": -0.02}}, "ground_state": {"method": "r²SCAN", "program": "dft", "energy_above_hull_meV_per_atom": 34, "magnetic_order": "antiferromagnetic", "kind_of_order_is_decided_in_this_method": false}, "notes_on_the_results": {"notes": ["The remaining notes are on the crystal's structure and ground state.", "The magnetic order is undecided, since the lowest states are too close to rank with confidence. DFT often gives a metal weak moments that the real one lacks, so this one's may not be real."]}, "run_times": {"this_property": ["The learned potential PET-OMat, first guess at the structure, which DFT may not use (6 atoms): 11 s on 4 vCPUs (AMD EPYC).", "The learned potential PET-OMat, screening and relaxations of candidate slabs, 3 runs (at most 96 atoms): from 17 s (1 face) to 2.4 min (13 faces) on 16 vCPUs (AMD EPYC), summing to 3.5 min.", "r²SCAN relaxation in a fixed cell, 4 runs (spin-polarised, cell with vacuum, 4 steps): from 6 s (6 atoms, 196 k-points) to 76 s (30 atoms, 42 k-points) on 16 vCPUs, summing to 3.2 min.", "r²SCAN single point (6 atoms, 441 k-points, spin-polarised, cell with vacuum): 44 s on 4 vCPUs (Intel Xeon).", "r²SCAN single point, 6 runs (spin-polarised): from 11 s (6 atoms, 2,646 k-points) to 1.7 min (6 atoms, 3,045 k-points) on 16 vCPUs, summing to 5.9 min.", "Together these used 3.4 vCPU-hours.", "These runs were for 4 cuts of its faces together."]}}